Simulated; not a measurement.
{"formula": "La2Hf2O7", "space_group": "Fd-3m", "property": "relaxed structure and ground state", "method": {"name": "revPBE", "program": "dft", "in_general": "The crystal is relaxed with density functional theory in a plane-wave PAW code, using revPBE, a GGA functional, with spin. DFT starts from a learned potential's guess (PET-MAD or PET-OMat) where that lies near the starting structure, and from the starting structure too where the guess goes far. A few collinear magnetic orders are tried wherever a moment survives, and the relaxation keeps the starting symmetry unless such an order lowers it. All this is at 0 K, for perfectly ordered crystals, without zero-point energy, spin–orbit coupling, a Hubbard U or long-range dispersion forces."}, "values": {"volume_Å3_per_atom": 14.69, "density_g_per_cm3": 7.68, "formation_energy_eV_per_atom": -3.372, "band_gap_eV": 4.19, "least_direct_gap_eV": 4.24, "magnetic_order": "none"}, "structure": {"origin_choice": 2, "cell": {"a": 10.893}, "sites": [["La", "16c", 0, 0, 0], ["Hf", "16d", 0.5, 0.5, 0.5], ["O", "8a", 0.125, 0.125, 0.125], ["O", "48f", 0.42, 0.125, 0.125]], "relaxed_in": "revPBE", "starting_structure": "a calculated one from the Materials Project", "before_relaxation": {"space_group": "Fd-3m", "origin_choice": 2, "cell": {"a": 10.739}, "sites": [["La", "16c", 0, 0, 0], ["Hf", "16d", 0.5, 0.5, 0.5], ["O", "8a", 0.125, 0.125, 0.125], ["O", "48f", 0.4205, 0.125, 0.125]]}}, "notes_on_the_results": {"notes": ["Relaxed La₂Hf₂O₇: space group Fd-3m, 22 atoms in the primitive cell, 14.69 Å³ per atom, 7.68 g/cm³", "Neighbours: La has 8 O (2 at 2.36 and 6 at 2.67 Å, the nearest two 180° apart). Hf has 6 O at 2.11 Å [HfO₆ octahedron, angles 83 to 97°]. O1 has 4 La at 2.36 Å. O2 has 2 Hf at 2.11 Å (131° apart) and 2 La at 2.67 Å. The shortest La–La distance is 3.85 Å, La–Hf 3.85 Å and Hf–Hf 3.85 Å.", "Formation energy: −3.372 eV per atom, from double hcp La (space group P6_3/mmc), hcp Hf (space group P6_3/mmc) and O₂ molecules.", "Magnetism: no moments survive from a start with parallel spins.", "Band gap (revPBE): 4.19 eV, indirect, from Γ to a point near k = (0.89, 0, 0). The least direct gap is 4.24 eV, at X. Here k is in the reciprocal axes of the conventional cell."]}, "run_times": {"this_calculation": ["The learned potential PET-MAD, first guess at the structure, which DFT may not use (22 atoms): 8 s on 4 vCPUs (AMD EPYC).", "revPBE single point, 2 runs (22 atoms): 14 s (5×5×5 k-mesh) and 15 s (3×3×3 k-mesh, spin-polarised) on 4 vCPUs (Intel Xeon).", "revPBE relaxation (22 atoms, 3×3×3 k-mesh, 6 steps): 17 s on 4 vCPUs (Intel Xeon).", "revPBE single point with band energies, 3 runs (22 atoms, 3×3×3 k-mesh): from 10 s (bands at 5 k-points) to 16 s (bands at 21 k-points) on 4 vCPUs (Intel Xeon), summing to 36 s.", "Together these used 6.0 vCPU-minutes."]}}